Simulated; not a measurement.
{"formula": "YAuZn11", "space_group": "C2/m", "property": "relaxed structure and formation energy", "method": {"name": "r²SCAN", "program": "dft", "known_error": "On alloys and other crystals with few anions or none in our tests, it missed measured formation enthalpies by 0.05 eV per atom and volumes by 1.5% on average. Its competing phases and elements may have used any of our builds. Put on one zero, their energies agreed within 0.13 meV per atom in nine of ten, but about one magnetic run in fifty ended in another state."}, "notes": ["A learned potential took the relaxation's first steps, and DFT finished it. No distortion of lower symmetry was looked for, except any that an order of spins or orbitals brings, so the crystal may be unstable against one.", "The values with spin–orbit coupling rest on a further run, with no atom moved. All the others leave it out.", "The hull is built from a list of measured and predicted phases of these elements, in the same method. Most of those were relaxed by a learned potential and then loosely by DFT, which in a few left the potential's cell as it was.", "In our tests the cohesive energies of 22 transition metals missed by 0.4 eV per atom on average, and a compound carries its elements' errors in proportion.", "The states at the Fermi level are averaged over about 0.1 eV.", "A label such as Zn1 counts that element's sites, in the structure's order.", "The formation energy is relative to hcp Y (ferromagnetic in r²SCAN, unlike the real metal; the moments lower that metal by about 40 meV per Y atom), fcc Au and hcp Zn.", "Our list of phases has no other structure of this formula, so none was compared."], "values": {"formation_energy_eV_per_atom": -0.239, "energy_above_hull_meV_per_atom": 21, "cohesive_energy_eV_per_atom": 2.06, "band_gap_eV": 0.0, "states_at_fermi_level_per_eV_per_atom": 0.25, "unenhanced_sommerfeld_coefficient_mJ_per_K2_per_mol_of_atoms": 0.59, "density_g_per_cm3": 8.28, "volume_Å3_per_atom": 15.5, "magnetic_order": "none", "formation_energy_with_spin_orbit_eV_per_atom": -0.243, "band_gap_with_spin_orbit_eV": 0.0, "states_at_fermi_level_with_spin_orbit_per_eV_per_atom": 0.25, "dimensions_of_bonding": 3, "is_polar": false, "nearest_neighbours_Å": {"Zn–Zn": 2.54, "Au–Zn": 2.58, "Y–Zn": 3.14}, "neighbours": {"Y": "18 Zn at 3.14 to 3.39 Å and 2 Au at 3.37 Å", "Au": "10 Zn (2 at 2.58, 4 at 2.62 and 4 at 2.76 Å) and 2 Y at 3.37 Å [icosahedron]", "Zn1": "8 Zn (4 at 2.58 and 4 at 2.73 Å), 2 Au at 2.58 Å and 2 Y at 3.38 Å [icosahedron]", "Zn2": "10 Zn at 2.54 to 2.72 Å and 2 Y at 3.39 Å [icosahedron]", "Zn3": "9 Zn at 2.54 to 2.92 Å, 1 Au at 2.62 Å and 2 Y at 3.19 and 3.24 Å [distorted icosahedron]", "Zn4": "12 Zn at 2.56 to 3.22 Å, 1 Au at 2.76 Å and 1 Y at 3.14 Å"}, "lowest_mixture_of_other_formulas": [{"formula": "Y2Zn17", "space_group": "R-3m", "share_of_atoms": 0.639, "formation_energy_eV_per_atom": -0.283, "structure_is_from": "the Materials Project"}, {"formula": "AuZn3", "space_group": "Pm-3n", "share_of_atoms": 0.269, "formation_energy_eV_per_atom": -0.18, "structure_is_from": "the Materials Project"}, {"formula": "Y2Au2Zn15", "space_group": "R-3m", "share_of_atoms": 0.091, "formation_energy_eV_per_atom": -0.324, "structure_is_from": "Alexandria"}], "energy_above_that_mixture_meV_per_atom": 21}, "structure": {"cell": {"a": 5.16, "b": 12.525, "c": 6.742, "beta": 112.31}, "sites": [["Y", "2a", 0, 0, 0], ["Au", "2c", 0, 0, 0.5], ["Zn", "2d", 0, 0.5, 0.5], ["Zn", "4e", 0.25, 0.25, 0], ["Zn", "8j", 0.0999, 0.3899, 0.214], ["Zn", "8j", 0.1833, 0.1789, 0.3528]], "relaxed_in": "r²SCAN", "before_relaxation": {"source": "a calculated one from the Alexandria database", "space_group": "C2/m", "cell": {"a": 5.316, "b": 12.613, "c": 6.806, "beta": 112.48}, "sites": [["Y", "2a", 0, 0, 0], ["Au", "2c", 0, 0, 0.5], ["Zn", "2d", 0, 0.5, 0.5], ["Zn", "4e", 0.25, 0.25, 0], ["Zn", "8j", 0.0998, 0.3902, 0.2133], ["Zn", "8j", 0.1796, 0.1788, 0.3518]]}}, "notes_on_the_results": {"notes": ["The relaxed crystal is itself among the listed phases, one from Alexandria.", "No lower state came from starting with parallel spins."]}, "run_times": {"relaxation_and_ground_state": ["The learned potential PET-MAD, first guess at the structure, which DFT may not use (13 atoms): 8 s on 4 vCPUs (AMD EPYC).", "r²SCAN single point, 4 runs (13 atoms): from 14 s (192 k-points, light settings) to 44 s (450 k-points) on 4 vCPUs, summing to 1.8 min.", "r²SCAN single point (13 atoms, 192 k-points, spin-polarised, light settings): 12 s on 16 vCPUs (Intel Xeon).", "r²SCAN relaxation (13 atoms, 240 k-points, 5 steps): 4 s on one H100 GPU.", "r²SCAN relaxation (13 atoms, 450 k-points, 4 steps): 15 s on 16 vCPUs (AMD EPYC).", "r²SCAN single point with band energies (13 atoms, 240 k-points, bands at 338 k-points): 1.8 min on 4 vCPUs (Intel Xeon Platinum 8488C).", "r²SCAN single point with density of states (13 atoms, 108 k-points, 864-point k-mesh for the density of states): 7 s on 16 vCPUs (AMD EPYC).", "r²SCAN+SOC single point with density of states (13 atoms, 108 k-points, 864-point k-mesh for the density of states): 36 s on 16 vCPUs (AMD EPYC).", "Together these used 34 vCPU-minutes and 4 s of an H100."]}}